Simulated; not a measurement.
{"formula": "NaOsO2F2", "space_group": "P2_1/c", "property": "altermagnetism and spin splitting", "method": {"name": "r²SCAN", "program": "dft", "known_error": "Its classing of a given order agreed with a second analysis for all 137 antiferromagnets in our tests, and r²SCAN overstated the largest splitting by 40% in the one metal that we set against photoemission (Yang et al., arXiv:2405.12575)."}, "notes": ["These values belong to the calculated collinear order, which may well not be the real one, and another order would have others.", "The remaining notes are on the crystal's structure and ground state.", "With spin–orbit coupling a gap in r²SCAN is usually too narrow, so it needn't be nearer the real one than the gap without.", "The magnetic orders were compared without spin–orbit coupling, which is strong on Os, and can change which is lowest.", "r²SCAN can choose the wrong magnetic order, or give one to a crystal that really has none."], "caution": "Some of these results are doubtful; see the notes after them.", "values": {"is_altermagnet": true, "largest_spin_moment_within_a_sphere_μB": 0.91, "wave_type": "d", "mean_splitting_in_the_top_1_eV_of_filled_states_eV": 0.041, "mean_splitting_in_the_bottom_1_eV_of_empty_states_eV": 0.031, "largest_splitting_in_those_filled_states_eV": 0.185, "is_clearly_below_other_sorts_of_order": false, "best_other_order_less_best_altermagnet_meV_per_magnetic_atom": 0.0}, "structure": {"cell": {"a": 7.923, "b": 5.312, "c": 7.27, "beta": 100.98}, "sites": [["Na", "4e", 0.1393, 0.2092, 0.3895], ["Os", "4e", 0.3475, 0.7351, 0.2082], ["O", "4e", 0.3299, 0.6498, 0.9506], ["O", "4e", 0.4614, 0.0604, 0.7989], ["F", "4e", 0.1263, 0.543, 0.189], ["F", "4e", 0.1932, 0.0243, 0.1223]], "relaxed_in": "r²SCAN", "starting_structure": "a guess, made by putting other elements into another crystal's structure, and relaxing or resizing it with learned potentials"}, "ground_state": {"method": "r²SCAN", "program": "dft", "energy_above_hull_meV_per_atom": 0, "magnetic_order": "antiferromagnetic"}, "notes_on_the_results": {"notes": ["In the calculated order, spins are opposed in all of the Os–Os pairs at 3.56 Å and in all at 3.64 Å. The real crystal's pattern can be another.", "It is an altermagnet, of d-wave type. No translation or inversion takes one spin's atoms to the other's, but a twofold screw rotation does. So the two spins' bands are split, with a sign that changes across two surfaces through Γ. Of the orders that were searched, the best that isn't an altermagnet lies within 1 meV per Os of it, which is too close to rank. That compares the best order of each sort on the structure and k-points of the search's rougher runs, and so leaves out what each gains by relaxing. The two oppose about the same shares of the near pairs of spins, so a list of orders by those shares may show them as one. An order that alternates from cell to cell is no altermagnet. For each of the 7 distinct ways to double the cell, the one that is most like this order was also run, with no atom moved from this order's own relaxed structure. The lowest of those, which alternates across the (100) planes, lies within 1 meV per Os of it, which is too close to rank. The energy that is given for the best other order counts the lowest of the doubled cells too.", "The splittings leave out spin–orbit coupling, and are between each band and the same band of the other spin at its k-point. A mean splitting is over a mesh of 251 k-points that is skewed to keep off the planes where symmetry allows no splitting. The largest splitting found in the top 1 eV of the filled states is 0.19 eV, between −0.19 and −0.01 eV from the valence top, at a point near k = (0.29, 0.24, −0.29). Bands are paired in order of energy, which understates a splitting where they cross. Here k is in the reciprocal axes of the conventional cell. Spin–orbit coupling can quench or turn the moments of Os, so the real order is unsure.", "The remaining notes are on the crystal's structure and ground state.", "Without a U, the gap in r²SCAN of a compound with moments on an open d shell can be several times too narrow."]}, "run_times": {"this_property": ["r²SCAN single point with band energies (24 atoms, 128 k-points, bands at 125 k-points, spin-polarised): 39 s on 16 vCPUs (Intel Xeon).", "r²SCAN single point, 8 runs (spin-polarised): from 15 s to 2.1 min (both of those: 48 atoms, 32 k-points) on 16 vCPUs (Intel Xeon), summing to 7.9 min.", "Together these used 2.3 vCPU-hours."]}}